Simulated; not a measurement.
{"formula": "K2Zn(SeO4)2·6H2O", "space_group": "P2_1/c", "property": "band gap", "method": {"name": "HSE06, without phonons or spin–orbit coupling, but for the values that name the coupling", "program": "dft"}, "notes": ["Coordinates of k are in the reciprocal axes of the conventional cell."], "values": {"band_gap_eV": 6.05, "gap_type": "indirect, but nearly direct", "valence_top_at": "zone-boundary point k = (0.5, 0, 0)", "conduction_bottom_at": "Γ", "least_direct_gap_eV": 6.07, "least_direct_gap_at": "Γ", "band_gap_with_spin_orbit_eV": 6.05}, "structure": {"cell": {"a": 6.276, "b": 12.31, "c": 9.136, "beta": 103.8}, "sites": [["K", "4e", 0.3403, 0.1619, 0.639], ["Zn", "2a", 0, 0, 0], ["H", "4e", 0.0048, 0.1885, 0.8594], ["H", "4e", 0.0732, 0.5991, 0.7646], ["H", "4e", 0.0982, 0.1229, 0.2516], ["H", "4e", 0.3173, 0.0834, 0.2133], ["H", "4e", 0.3333, 0.6396, 0.5278], ["H", "4e", 0.3344, 0.5558, 0.3978], ["Se", "4e", 0.2766, 0.6334, 0.0856], ["O", "4e", 0.0329, 0.6742, 0.104], ["O", "4e", 0.0358, 0.1141, 0.8309], ["O", "4e", 0.1694, 0.111, 0.1685], ["O", "4e", 0.2544, 0.5683, 0.926], ["O", "4e", 0.2937, 0.5646, 0.4946], ["O", "4e", 0.3913, 0.5517, 0.2254], ["O", "4e", 0.4397, 0.7394, 0.0907]], "relaxed_in": "r²SCAN", "starting_structure": "a calculated one from the Materials Project"}, "ground_state": {"method": "r²SCAN", "program": "dft", "energy_above_hull_meV_per_atom": 0, "band_gap_eV": 4.57, "magnetic_order": "none"}, "notes_on_the_results": {"notes": ["Spin–orbit coupling doesn't change the gap in r²SCAN on this structure, and so is taken not to change HSE06's."], "on_the_method": {"known_error": "In our tests on 19 crystals other than halides to which it gave over 6 eV, HSE06 missed the measured gap, mostly an edge of absorption, by 0.65 eV on average, and was usually too narrow."}}, "run_times": {"this_property": ["HSE06 single point with band energies (62 atoms, 12 k-points, bands at 6 k-points): 41 s on 32 vCPUs (Intel Xeon).", "r²SCAN+SOC single point with band energies (62 atoms, 12 k-points, with a search for the band edges over many further k-points): 52 s on 16 vCPUs (Intel Xeon).", "Together these used 36 vCPU-minutes.", "Of these, the runs added for a study of the band edges with spin–orbit coupling (methods run: r²SCAN+SOC) used 14 vCPU-minutes.", "A calculation may also rest on runs that weren't added for it."]}}